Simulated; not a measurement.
{"formula": "KLiCuF6", "space_group": "C2/m", "property": "refractive index and optical absorption", "method": {"name": "r²SCAN by independent particles, moved to HSE06's gap, without excitons, local fields, phonons or spin–orbit coupling", "program": "dft", "known_error": "We have no test on magnets, and in our tests on 54 other crystals with direct gaps over 1.2 eV, it missed the refractive index measured below the gap by 3% on average."}, "notes": ["In a magnet one shift for all transitions is crude, and those within an ion's own shell, which colour many such crystals, are missing.", "HSE06 can hold up moments and open a false gap in a compound of more than divalent copper that is really a metal.", "The onsets share the error of HSE06's gap. In our tests on 44 magnetic insulators of 3d metals, HSE06 missed the measured gap, mostly an edge of absorption, by 0.7 eV on average, and was usually too wide.", "The remaining notes are on the crystal's structure and ground state.", "r²SCAN can choose the wrong magnetic order, or give one to a crystal that really has none."], "caution": "The crystal's structure or ground state is in some doubt; see the notes after the results.", "values": {"refractive_index_at_long_wavelengths": 2.66, "electronic_permittivity": 7.07, "refractive_index_at_589_nm": 1.44, "refractive_index_at_589_nm_by_polarisation": {"nearly perpendicular to the ab plane": 0.64, "along b": 2.1, "at 5° from a": 2.26}, "birefringence_at_long_wavelengths": 1.176, "birefringence_at_589_nm": 1.625, "abbe_number": null, "onset_of_direct_absorption_at_1_per_μm_eV": 1.06, "onset_above_band_gap_eV": 0.0, "onset_of_direct_absorption_at_10_per_μm_eV": 1.1, "direct_absorption_at_589_nm_per_μm": 40, "efficiency_of_an_ideal_solar_cell_0.5_μm_thick_by_direct_absorption_percent": 31.9}, "structure": {"cell": {"a": 11.694, "b": 7.243, "c": 6.646, "beta": 124.22}, "sites": [["K", "4i", 0.3519, 0, 0.6216], ["Li", "2a", 0, 0, 0], ["Li", "2c", 0, 0, 0.5], ["Cu", "4e", 0.25, 0.25, 0], ["F", "4i", 0.0807, 0, 0.3236], ["F", "4i", 0.2302, 0, 0.0736], ["F", "8j", 0.0926, 0.3018, 0.9686], ["F", "8j", 0.1584, 0.2001, 0.6816]], "relaxed_in": "r²SCAN", "starting_structure": "a calculated one from the Alexandria database"}, "ground_state": {"method": "r²SCAN", "program": "dft", "energy_above_hull_meV_per_atom": 59, "magnetic_order": "antiferromagnetic"}, "notes_on_the_results": {"notes": ["Every transition is moved up by 0.47 eV, which makes the least direct gap 1.06 eV, as in HSE06. That is also its band gap.", "The transition across r²SCAN's least direct gap is forbidden or nearly so: its Kane energy 2|p|²/m is under 0.01 eV. The first transition at that point whose mean Kane energy is 1 eV or more lies 2.68 eV higher. But absorption is strong just above that gap, so the transition across the least direct gap doesn't describe the edge.", "The polarisations' onsets lie close together: their spread, from where one reaches 1 per μm to where all do, is 0.08 eV.", "Up to 8 eV, the mean ε₂, smoothed by 0.1 eV, has 7 peaks, of which the lowest in energy and the most prominent are 14 at 1.2 eV, 6.4 at 2.0 eV, 2.4 at 4.0 eV and 3.1 at 4.7 eV.", "Light of 589 nm lies above the direct gap, so the index there is the real part of a complex one, which we haven't tested and which can change fast with the wavelength. The mean index doesn't rise from 656 nm to 486, where it is 2.14 and 1.35, so it has no Abbe number.", "Sunlight (AM1.5G) offers 45.3 mA/cm² above the band gap of 1.06 eV, of which a film 500 nm thick on a mirror, with no reflection at its front, absorbs 45.2. With only the radiative loss of a perfect absorber with that gap, a film's efficiency would be 31.9%.", "The remaining notes are on the crystal's structure and ground state.", "The crystal's relaxation began in space group Imma with 18 atoms in the primitive cell, and didn't keep that symmetry.", "Against the structure on which the magnetic orders were first compared, the lowest one's relaxation shifts atoms by up to 0.62 Å.", "Without a U, the gap in r²SCAN of a compound with moments on an open d shell can be several times too narrow."]}, "run_times": {"this_property": ["HSE06 single point with band energies, 2 runs (36 atoms, 18 k-points, bands at 8 k-points, spin-polarised): 1.7 to 2.7 min each on 16 vCPUs (Intel Xeon).", "PBEsol+U single point, 6 runs (36 atoms, 9 k-points, spin-polarised): 16 to 29 s each on 4 vCPUs (Intel Xeon), summing to 2.1 min.", "PBEsol+U search for the lowest filling of the orbitals (36 atoms, 9 k-points, spin-polarised, light settings): 34 s on 4 vCPUs (Intel Xeon).", "r²SCAN single point with independent-particle optics (36 atoms, 96 k-points, 48-point k-mesh for the optics, 248 bands, k·p interpolation between the k-points, spin-polarised): 2.5 min on 16 vCPUs (Intel Xeon).", "r²SCAN single point with independent-particle optics (36 atoms, 96 k-points, 1 k-point for the optics, 46 empty bands, spin-polarised): 87 s on 16 vCPUs (Intel Xeon).", "Together these used 2.4 vCPU-hours."]}}